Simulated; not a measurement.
{"formula": "MgBi", "space_group": "P2_12_12_1", "property": "refractive index and optical absorption", "method": {"name": "r²SCAN+rVV10 by independent particles, moved to HSE06's gap, without excitons, local fields, phonons or spin–orbit coupling", "program": "dft", "known_error": "In our test on PbTe, whose gap spin–orbit coupling nearly closes, this method falsely made it a solar cell of 28% efficiency."}, "notes": ["If p, d or f levels of Bi form a band edge, spin–orbit coupling mixes them, which can shrink the spread between polarisations.", "Coordinates of k are in the reciprocal axes of the conventional cell.", "The remaining notes are on the crystal's structure and ground state.", "Without spin–orbit coupling, the gap in r²SCAN+rVV10 of a compound of Pb, Bi or Po can be far wider than the real one, as it is in PbTe and Bi₂Te₃.", "With spin–orbit coupling a gap in r²SCAN+rVV10 is usually too narrow, so it needn't be nearer the real one than the gap without."], "caution": "Some of these results are doubtful; see the notes after them.", "structure": {"cell": {"a": 5.027, "b": 8.038, "c": 11.766}, "sites": [["Mg", "4a", 0.0637, 0.1554, 0.0632], ["Mg", "4a", 0.1483, 0.2812, 0.3336], ["Bi", "4a", 0.08, 0.5146, 0.0105], ["Bi", "4a", 0.1726, 0.0391, 0.7413]], "relaxed_in": "r²SCAN+rVV10", "starting_structure": "a calculated one from the Alexandria database"}, "values": {"refractive_index_at_long_wavelengths": 4.96, "electronic_permittivity": 24.6, "refractive_index_at_589_nm": 3.89, "refractive_index_at_589_nm_by_polarisation": {"along a": 3.92, "along b": 4.36, "along c": 3.95}, "birefringence_at_long_wavelengths": 1.395, "birefringence_at_589_nm": 0.434, "abbe_number": null, "onset_of_direct_absorption_at_1_per_μm_eV": 0.45, "onset_above_band_gap_eV": 0.13, "onset_of_direct_absorption_at_10_per_μm_eV": 1.03, "direct_absorption_at_589_nm_per_μm": 55, "efficiency_of_an_ideal_solar_cell_0.5_μm_thick_by_direct_absorption_percent": 5.8}, "ground_state": {"method": "r²SCAN+rVV10", "program": "dft", "energy_above_hull_meV_per_atom": 71, "magnetic_order": "none"}, "notes_on_the_results": {"notes": ["Spin–orbit coupling takes much of HSE06's gap, so this spectrum, which lacks it, may be far from the real one.", "Every transition is moved up by 0.06 eV, which makes the least direct gap 0.32 eV, as in HSE06. That is also its band gap.", "The transition across r²SCAN+rVV10's least direct gap, at a point near k = (0.14, 0, 0), is allowed: its Kane energy 2|p|²/m is 1.81 eV, as a mean over polarisations (5.4 along a, 0.00 along b and 0.00 along c).", "Some polarisation reaches 1 per μm at 0.35 eV, and at 0.77 eV all of them do, a spread of 0.42 eV. By axis, it is first reached at 0.35 eV along a, 0.45 eV along b and 0.77 eV along c.", "Up to 7 eV, the mean ε₂, smoothed by 0.1 eV, has a peak of 28 at 1.5 eV.", "Light of 589 nm lies above the direct gap, so the index there is the real part of a complex one, which we haven't tested and which can change fast with the wavelength. The mean index doesn't rise from 656 nm to 486, where it is 3.66 and 3.61, so it has no Abbe number.", "Sunlight (AM1.5G) offers 68.6 mA/cm² above the band gap of 0.32 eV, of which a film 500 nm thick on a mirror, with no reflection at its front, absorbs 66.5. With only the radiative loss of a perfect absorber with that gap, a film's efficiency would be 5.8%.", "Spin–orbit coupling, which is left out, leaves little or no band gap, and may move the onsets too. A solar cell's efficiency could be far from this one.", "The onsets share the error of HSE06's gap. In our tests on 27 semiconductors to which it gave under 1 eV, HSE06 missed the measured gap by 0.2 eV on average.", "The remaining notes are on the crystal's structure and ground state.", "Learned potentials relaxed some other structures of this formula and put them higher, and DFT didn't calculate them, so one may still be lower."]}, "run_times": {"this_property": ["HSE06 single point with band energies, 3 runs (16 atoms, 54 k-points): from 47 s (bands at 6 k-points) to 1.7 min (bands at 8 k-points) on 32 vCPUs (Intel Xeon), summing to 3.5 min.", "r²SCAN+rVV10 single point with independent-particle optics (16 atoms, 105 k-points, 184 bands, k·p interpolation between the k-points): 54 s on 16 vCPUs (Intel Xeon).", "r²SCAN+rVV10 single point with independent-particle optics (16 atoms, 105 k-points, 1 k-point for the optics, 21 empty bands): 28 s on 16 vCPUs (Intel Xeon).", "Together these used 2.2 vCPU-hours."]}}